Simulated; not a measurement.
{"formula": "C8H8CuN6O4", "space_group": "P2_1/c", "property": "Bader charges", "method": {"name": "r²SCAN+rVV10, with Bader's analysis of the density", "program": "our DFT code", "known_error": "In our tests on over 100 crystals, our DFT code's and VASP's mean charges of an element differed by 0.01 e in the median, and by about 0.3 e at most, in perchlorates, where our DFT code's match a calculation with all the electrons."}, "notes": ["Sites are numbered by element in the order of the structure's list, and are given only where an element's atoms differ by 0.05 e or more.", "A Bader charge is not an oxidation state: in a salt it's usually smaller, and in an alloy it also counts how the atoms share the space.", "Our own script averages the atoms' charges, and gives any maximum of the density on a bond between two like atoms of a non-metal or metalloid to those atoms.", "The remaining notes are on the crystal's structure and ground state.", "Without a U, the gap in r²SCAN+rVV10 of a compound with moments on an open d shell can be several times too narrow.", "r²SCAN+rVV10 can choose the wrong magnetic order, or give one to a crystal that really has none."], "caution": "The crystal's structure or ground state is in some doubt; see the notes after the results.", "values": {"mean_charges_e": {"Cu": 1.12, "C": 0.86, "O": -0.85, "N": -0.99, "H": 0.17}, "charges_of_unlike_sites_e": {"C1": 0.65, "C2": 0.95, "C3": 1.42, "C4": 0.4, "O1": -0.53, "O2": -1.16, "N1": -0.36, "N2": -1.32, "N3": -1.3, "H1": 0.46, "H2": 0.07, "H3": 0.07, "H4": 0.08}, "mean_basin_volumes_Å3": {"Cu": 10.0, "C": 8.0, "O": 14.1, "N": 14.9, "H": 5.4}}, "structure": {"cell": {"a": 11.605, "b": 6.434, "c": 7.395, "beta": 106.19}, "sites": [["Cu", "2a", 0, 0, 0], ["C", "4e", 0.17, 0.0381, 0.8003], ["C", "4e", 0.2283, 0.0453, 0.6579], ["C", "4e", 0.2332, 0.5144, 0.494], ["C", "4e", 0.4211, 0.5672, 0.7159], ["O", "4e", 0.0116, 0.6507, 0.8774], ["O", "4e", 0.351, 0.5345, 0.5242], ["N", "4e", 0.054, 0.0836, 0.7744], ["N", "4e", 0.1725, 0.5289, 0.6145], ["N", "4e", 0.2784, 0.0432, 0.5423], ["H", "4e", 0.2164, 0.5488, 0.7531], ["H", "4e", 0.3945, 0.7116, 0.7703], ["H", "4e", 0.4088, 0.0628, 0.3033], ["H", "4e", 0.4865, 0.0759, 0.7891]], "relaxed_in": "r²SCAN+rVV10", "starting_structure": "a measured one from the Crystallography Open Database"}, "ground_state": {"method": "r²SCAN+rVV10", "program": "our DFT code", "energy_above_hull_meV_per_atom": 421, "magnetic_order": "ferromagnetic", "kind_of_order_is_decided_in_this_method": false}, "notes_on_the_results": {"notes": ["The remaining notes are on the crystal's structure and ground state.", "Its volume ends 6% smaller than in the measured structure from which it began. The calculation leaves out thermal and zero-point expansion.", "The magnetic order is undecided, since the lowest states are too close to rank with confidence.", "The gap depends on the order: in r²SCAN+rVV10 and on the same k-points, another state, with opposed spins and no net moment, has a gap that is 0.10 eV wider."]}, "run_times": {"this_property": ["Our DFT code, r²SCAN+rVV10 single point with Bader charges (54 atoms, 96 k-points, spin-polarised): 85 s on 16 vCPUs (AMD EPYC)."]}}